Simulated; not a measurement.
{"kind": "a ferroelectric domain wall's energy and its barrier to moving", "material": "AlN", "phase": "wurtzite (P6₃mc), whose non-polar parent has flat hexagonal layers. That phase is assumed, and needn't be the stable one, nor switch in practice", "condition": "a bulk crystal strained across its polar axis, by +1% in both directions, with c relaxed, as in a film", "wall": "180° wall on (11-20), the armchair inversion boundary", "method": "Plane-wave PAW DFT at 0 K, with no applied field and no zero-point energy, in our DFT code, whose builds are named with the runs below. The main method is r²SCAN+rVV10, on whose forces the structures were relaxed. The periodic cell has 60 sites and two walls, and is 24 Å long. Its first two vectors are the single domain's, and its third was free, under that domain's own stress, so that the energies are enthalpies. The two domains were joined at a plane and relaxed, from 3 starts. The learned potential PET-MAD then relaxed 15 shaken or shifted copies of one wall, and found no other low form that passed our tests. The step is a climbing elastic band of 7 images, on which one wall moves by 1.57 Å to its next like place, everywhere at once. PET-MAD relaxed 4 starting paths, and DFT 1 of them, with steps that the potential proposed. All that was done again in r²SCAN and PBEsol, each from its own relaxed crystal. The values in LDA and HSE06 are single points on the main method's structures, stretched to each one's own lattice, which tend to agree better than separate relaxations would. Our DFT code's energies are on a 4×4×1 k-mesh through Γ, where the relaxations had it shifted, at a cutoff of 540 eV (510 in HSE06). Its search for lower electronic states was on for each of those points, which were closed shells, without spin. A real wall moves far more easily, by small nuclei and with the help of heat.", "numerical_checks": "In a few early wurtzites and PbTiO₃, VASP's wall energies and barriers on the same structures lay within 3% of these. In 19 walls a search three times as wide changed no energy by over 0.1%, and lowered no barrier by over 3.4 mJ/m² (7%). In short cells of 17 wurtzites and PbTiO₃ the RPA's wall energies lay 3 to 14% over r²SCAN's, and its barriers within 9%. In AgI, CuI and CuBr its energies were 25 to 290% higher, and its barriers up to 41%. In nine fluorites its energies lay within 3%, but for the Pbca wall's, which were about 10 mJ/m² (35 to 71%) lower, and its barriers were up to 54% higher. In longer cells GaN's values moved by under 1%, and the energy and barrier of PbTiO₃'s 90° wall by 1.5 and 11%.", "series": ["The 180° wall on (11-20), the armchair inversion boundary, in bulk AlN that is strained across its polar axis, changing the biaxial strain"], "lab_check": "No measured barrier or binding energy was found, nor any directly measured wall energy, so those are unchecked. The main method met five of six marks on walls' structure and gap, which were set beforehand. At GaN's (10-10) wall one domain's Ga layers lie 7.5 pm along c from the other's N layers, against a measured 8 ± 1 (7% less), and the wall expands by 4.7 pm, against 0 ± 4, which is the miss (1.7% of the planes' spacing; Labat et al., doi:10.1021/acsnano.5b03857). That plane is lower than (11-20), as is seen. The gap there is unchanged within 0.4%, where luminescence suggests a fall of 0.55% (arXiv:1607.04036). That met its mark only barely, so small changes of a gap shouldn't be trusted. In GaN with 31% Sc, the steps between facing columns are 2% larger for the metals, and 15% smaller for N, than those imaged in a film that its authors modelled at that share (arXiv:2312.08645).", "wall_energy_mJ_per_m2": {"r²SCAN+rVV10": 283.7, "r²SCAN": 270.6, "PBEsol": 278.3, "LDA": 293.1, "HSE06": 275.0}, "barrier_to_one_step_mJ_per_m2": {"r²SCAN+rVV10": 275.4, "r²SCAN": 276.3, "PBEsol": 249.2, "LDA": 262.7, "HSE06": 272.0}, "agreement": "The methods agree on the sign of the wall's energy, and span 8% of the largest value. The methods agree on the sign of the barrier, and span 10% of the largest value.", "frame": "The wall lies in the xy plane, with the domain A above it and B below, and a step moves it upwards, so that B grows. From the non-polar parent, A's cations are shifted against its anions towards +x, and B's towards −x, and at a 90° wall both towards +z as well. A row is a line of atoms along x.", "in_r²SCAN+rVV10": {"single_domain": {"lattice_Å": {"a": 3.135, "c": 4.944}, "tensile_stress_GPa": {"a": 4.7, "c": 0.0}, "change_of_polarisation_as_the_wall_passes_by_Berry_phases_µC_per_cm2": 260.3}, "expansion_across_the_wall_pm": 4, "offset_of_A's_cation_lattice_from_B's_along_x_and_y_pm": [68, 0], "rows_across_the_wall": {"columns": "element, height above the wall (Å), shift along x (Å) from the middle of its three anions in the basal plane and the two along c", "rows": ["Al -5.5 -0.571", "Al -5.5 -0.571", "Al -3.9 -0.572", "Al -3.9 -0.572", "Al -2.4 -0.575", "Al -2.4 -0.575", "Al -0.8 -0.464", "Al -0.8 -0.464", "Al 0.8 0.464", "Al 0.8 0.464", "Al 2.4 0.575", "Al 2.4 0.575", "Al 3.9 0.572", "Al 3.9 0.572", "Al 5.5 0.571", "Al 5.5 0.571"]}, "bonds_and_charges": {"about": "An ion's neighbours are the counter-ions within 1.27 times the mean of its three shortest bonds.", "in_a_domain": {"Al": {"ions_by_number_of_neighbours": {"4": 2}, "shortest_mean_longest_bond_Å": [1.898, 1.899, 1.901], "least_and_most_Bader_charge": [2.5, 2.5]}, "N": {"least_and_most_Bader_charge": [-2.5, -2.5]}}, "within_2.9_Å_of_the_wall": {"Al": {"ions_by_number_of_neighbours": {"4": 8}, "shortest_mean_longest_bond_Å": [1.867, 1.893, 1.921], "least_and_most_Bader_charge": [2.5, 2.5]}, "N": {"least_and_most_Bader_charge": [-2.5, -2.5]}}, "the_same_at_the_top_of_the_step": {"Al": {"ions_by_number_of_neighbours": {"4": 8}, "shortest_mean_longest_bond_Å": [1.853, 1.904, 2.358], "least_and_most_Bader_charge": [2.49, 2.51]}, "N": {"least_and_most_Bader_charge": [-2.51, -2.48]}}}, "step": {"wall's_area_in_the_cell_Å2": 26.8, "images'_energies_meV": [0, 181, 410, 461, 364, 462, 410, 181, 0], "share_of_the_step's_dipole_by_formal_charges": [0.0, 0.12, 0.24, 0.32, 0.5, 0.68, 0.76, 0.88, 1.0], "furthest_move": "Al, by 0.65 Å", "order": "The cell's 2 moving rows go one after another.", "field_that_would_tilt_every_image_below_the_start_to_first_order_MV_per_cm": 25.0}}, "in_r²SCAN": {"lattice_Å": {"a": 3.138, "c": 4.951}, "tensile_stress_GPa": {"a": 4.7, "c": 0.0}, "change_of_polarisation_as_the_wall_passes_by_Berry_phases_µC_per_cm2": 260.1}, "in_PBEsol": {"lattice_Å": {"a": 3.144, "c": 4.952}, "tensile_stress_GPa": {"a": 4.3, "c": 0.0}, "change_of_polarisation_as_the_wall_passes_by_Berry_phases_µC_per_cm2": 257.5}, "band_edges": {"about": "On the k-mesh, with the potentials lined up in the middles of the domains.", "r²SCAN+rVV10": {"gap_of_a_single_domain_eV": 4.679, "gap_of_the_cell_with_walls_eV": 4.554, "shifts_of_its_valence_and_conduction_edges_eV": [0.1, -0.03]}, "HSE06": {"gap_of_a_single_domain_eV": 5.413, "gap_of_the_cell_with_walls_eV": 5.291, "shifts_of_its_valence_and_conduction_edges_eV": [0.1, -0.03]}}, "structure_in_r²SCAN+rVV10": {"about": "The atoms within 5.5 Å of the plane where the domains were joined, in Å.", "cell": [[4.944, 0.0, 0.0], [0.0, 5.43, 0.0], [0.0, 2.714, 23.585]], "atoms": ["Al -0.265 1.721 -3.935", "Al 2.207 3.530 -3.935", "N 0.307 3.531 -3.934", "N 2.779 1.720 -3.933", "Al -0.267 4.437 -2.363", "Al 2.205 0.813 -2.363", "N 0.310 0.812 -2.368", "N 2.783 4.438 -2.368", "Al -0.252 1.739 -0.824", "Al 2.220 3.511 -0.824", "N 0.300 3.523 -0.818", "N 2.772 1.727 -0.818", "Al 0.402 4.454 0.830", "Al 2.874 0.796 0.830", "N -0.150 0.808 0.825", "N 2.323 4.442 0.825", "Al 0.417 1.722 2.370", "Al 2.889 3.528 2.370", "N -0.161 3.527 2.375", "N 2.312 1.723 2.375", "Al 0.415 4.435 3.942", "Al 2.887 0.814 3.942", "N -0.157 0.816 3.940", "N 2.315 4.434 3.940"]}, "run_times": ["r²SCAN+rVV10 relaxation of the unit cell in our DFT code, with starts or steps proposed by the learned potential PET-MAD, and its Berry phases, 2 runs (4 atoms): 26 to 30 s each on 8 vCPUs (AMD EPYC).", "r²SCAN+rVV10 relaxations and elastic bands of a clean wall in our DFT code, with starts or steps proposed by the learned potential PET-MAD (60 atoms): 332 s on 8 vCPUs (AMD EPYC).", "r²SCAN+rVV10 single points in our DFT code, with a search for lower electronic states (60 atoms): 43 s on 8 vCPUs (AMD EPYC).", "LDA relaxation of the unit cell in our DFT code, with starts or steps proposed by the learned potential PET-MAD, and its Berry phases, 2 runs (4 atoms): 17 s each on 8 vCPUs (AMD EPYC).", "LDA single points in our DFT code, with a search for lower electronic states (60 atoms): 29 s on 8 vCPUs (AMD EPYC).", "HSE06 relaxation of the unit cell in our DFT code, with starts or steps proposed by the learned potential PET-MAD, 2 runs (4 atoms): 19 to 21 s each on 8 vCPUs (AMD EPYC).", "HSE06 single points in our DFT code, with a search for lower electronic states (60 atoms): 22 s on one H200.", "r²SCAN relaxation of the unit cell in our DFT code, with starts or steps proposed by the learned potential PET-MAD, and its Berry phases, 2 runs (4 atoms): 22 to 35 s each on 8 vCPUs (AMD EPYC).", "r²SCAN relaxations and elastic bands of a clean wall in our DFT code, with starts or steps proposed by the learned potential PET-MAD (60 atoms): 337 s on 8 vCPUs (AMD EPYC).", "r²SCAN single points in our DFT code, with a search for lower electronic states (60 atoms): 40 s on 8 vCPUs (AMD EPYC).", "PBEsol relaxation of the unit cell in our DFT code, with starts or steps proposed by the learned potential PET-MAD, and its Berry phases, 2 runs (4 atoms): 20 to 24 s each on 8 vCPUs (AMD EPYC).", "PBEsol relaxations and elastic bands of a clean wall in our DFT code, with starts or steps proposed by the learned potential PET-MAD (60 atoms): 384 s on 8 vCPUs (AMD EPYC).", "PBEsol single points in our DFT code, with a search for lower electronic states (60 atoms): 27 s on 8 vCPUs (AMD EPYC)."]}